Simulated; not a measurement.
{"formula": "Mg5Te4Se", "space_group": "P3m1", "property": "point defect", "of": {"defect": "Se vacancy", "site": ["Se", "1b", "1/3", "2/3", 0.0175]}, "method": {"name": "HSE06 supercell at one k-point, with the atoms held where r²SCAN+rVV10 left them after a search in PBEsol, and corrected for its size", "program": "VASP 6.6.1, with our DFT code for the band gap and the permittivities, and pydefect 0.10.1 for the correction", "known_error": "Seven anion vacancies' levels were 0.5 eV from measured ones on average."}, "notes": ["Only the nearest neighbours are listed, so longer bonds may be left out.", "The remaining notes are on the crystal's structure and ground state.", "The gap in r²SCAN+rVV10 is typically 20 to 30% too narrow, by our tests.", "With spin–orbit coupling a gap in r²SCAN+rVV10 is usually too narrow, so it needn't be nearer the real one than the gap without."], "caution": "Some of these results are doubtful; see the notes after them.", "structure": {"cell": {"a": 4.49, "c": 36.491}, "sites": [["Mg", "1a", 0, 0, 0], ["Mg", "1a", 0, 0, 0.1911], ["Mg", "1a", 0, 0, 0.3821], ["Mg", "1a", 0, 0, 0.5881], ["Mg", "1a", 0, 0, 0.794], ["Mg", "1b", "1/3", "2/3", 0.0878], ["Mg", "1b", "1/3", "2/3", 0.2788], ["Mg", "1b", "1/3", "2/3", 0.4851], ["Mg", "1b", "1/3", "2/3", 0.691], ["Mg", "1b", "1/3", "2/3", 0.897], ["Te", "1a", 0, 0, 0.1145], ["Te", "1a", 0, 0, 0.3056], ["Te", "1a", 0, 0, 0.5115], ["Te", "1a", 0, 0, 0.7175], ["Te", "1a", 0, 0, 0.9234], ["Te", "1b", "1/3", "2/3", 0.4085], ["Te", "1b", "1/3", "2/3", 0.6145], ["Te", "1b", "1/3", "2/3", 0.8205], ["Se", "1b", "1/3", "2/3", 0.0175], ["Se", "1b", "1/3", "2/3", 0.2086]], "relaxed_in": "r²SCAN+rVV10", "starting_structure": "a calculated one from the Alexandria database"}, "values": {"host_band_gap_eV": 2.71, "stable_charges": [2, 0], "transition_levels": [{"charges": "+2/0", "above_valence_band_eV": 1.71, "below_conduction_band_eV": 1.0}]}, "ground_state": {"method": "r²SCAN+rVV10", "program": "our DFT code", "energy_above_hull_meV_per_atom": 19, "magnetic_order": "none"}, "notes_on_the_results": {"notes": ["Charges from +2 to −2 were calculated, in a supercell of 80 atoms whose images lie 9.0 Å apart. There, at one mean-value k-point, away from Γ, VASP relaxed 15 defect structures with PBEsol, and then, with r²SCAN+rVV10, the best at each charge that the defect held. A relaxation stops, often at its first step in the second functional, once it is predicted to gain under 4 meV more in the first or 8 meV in the second, and that gain is counted. One that runs out of steps may have up to 50 meV left. The size correction (after Kumagai and Oba) uses a static permittivity taken as 7.1 to 7.6 by axis. In our DFT code's perturbation theory with r²SCAN a polar vibration is too near zero in frequency to fix the permittivity, and that vibration is taken as real and very soft. Of two sites it is on the one that is lowest at a charge of +2, by 0.40 eV in PBEsol. Its other charges were started only there, and on another site its levels may differ.", "VASP then ran HSE06 on four of the defect's structures and on the perfect cell, with the atoms held. Those are the states that were stable in r²SCAN or might become so, and the hybrid hasn't tested any other charge. The valence-band top is the perfect cell's highest level, moved by r²SCAN's step from its k-point to the true top, and the gap of 2.7 eV is HSE06's by our DFT code. These values leave out spin–orbit coupling, which narrows the ground state's gap by 0.26 eV.", "As the Fermi level rises through the gap, the defect's charge goes from +2 to 0. (+2/0) lies 1.71 eV above the valence-band top and 1.00 eV below the conduction-band bottom. It takes more than one electron at once (negative U), and there the charge +1 lies 0.15 eV higher. No negative state was found to be stable in the gap (though the crossing (0/−1) lies only 0.27 eV inside the conduction band).", "Counting from the valence-band top, the study from r²SCAN+rVV10's energies, in the same gap, has (+2/0) at 1.53 eV.", "At a charge of +2, one Mg atom nearby moves 1.6 Å away from the site, and then has 1 Se at 2.68 Å and 3 Te at 2.70 Å. At a charge of 0, its 4 nearest Mg (at first 2.56 to 2.67 Å away) move by up to 0.1 Å outwards and 0.6 Å inwards.", "HSE06 often makes so wide a gap too narrow, by a few tenths of an eV or, in the widest, by over 2 eV, so levels may lie further from one edge or both than is given, and one just inside the true gap may be missed."]}, "run_times": {"this_property": ["Our DFT code, r²SCAN single point, 2 runs (20 atoms): 13 s (25 k-points) and 37 s (81 k-points) on 4 vCPUs (AMD EPYC).", "Our DFT code, r²SCAN single point with band energies (20 atoms, 25 k-points, bands at 26 k-points): 18 s on 16 vCPUs (AMD EPYC).", "Our DFT code, r²SCAN single point with band energies, 2 runs (20 atoms): 23 s (25 k-points, bands at 6 k-points) and 27 s (49 k-points, bands at 4 k-points) on 4 vCPUs (AMD EPYC).", "Our DFT code, HSE06 single point (20 atoms, 25 k-points): 1.9 min on 16 vCPUs (AMD EPYC).", "Our DFT code, r²SCAN DFPT Γ-point phonons, permittivity and Born charges with their ground state (20 atoms, 36 k-points, further k-points of its own for the field's response): 3.6 min on 16 vCPUs (AMD EPYC).", "pydefect, finite-size charge corrections, 18 runs: 2 to 3 s each on 4 vCPUs, summing to 49 s.", "Its runs, timed or not, include those on the perfect crystal, and the semilocal search for the defect's structures."]}}